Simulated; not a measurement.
{"molecule": "Ta(OEt)4", "what": "How tetraethoxotantalum ionises, takes up an electron and breaks into ions, in the gas", "formula": "C8H20O4Ta", "ligands": {"OEt": "ethoxo"}, "about": "Each species is calculated as one molecule in vacuum, in its lowest form found. Molecules are chosen to fill series, and some have never been made.", "series": ["The ions of M(OEt)4, in the gas", "The ions of TaX4, in the gas", "The ions of TaCl₄₋ₙ(OEt)ₙ, in the gas", "The ions of Ta(OEt)ₙ, in the gas", "Ions by the loss of OEt from M(OEt)4, in the gas", "Ions by the loss of X from TaX4, in the gas", "Ions by the loss of OEt from Ta(OEt)ₙ, in the gas"], "method": {"program": "PySCF 2.15.1, with density fitting. Our own code converges most of its orbitals, by direct minimisation, moves the atoms, and does some of its sums in a faster order.", "structures": "Relaxed in ωB97X-D3(BJ) and def2-TZVP (def2-SVP on C and H past 12 atoms), with core potentials beyond Kr, and with diffuse s and p functions for an anion. Differences of its forces gave the harmonic vibrations. Hirshfeld's charges and spins rest on spherical, spin-restricted Hartree–Fock atoms in their ground configurations, with fractional fillings.", "search": "A neutral's shapes, conformers and spins were searched with the learned potential OrbMol-v2, and then with DFT. Each ion was relaxed in its likely spins, first in def2-SVP, from the neutral's structure, from forms that the potential proposed and, with up to 8 atoms, from stretched and bent ones. It's the lowest form that any start reached, even if its bonds changed. Other isomers weren't searched for, and may lie lower.", "energies": "Differences of single points on those structures, with all electrons and scalar relativity (X2C), in x2c-TZVPPall with diffuse s, p and d functions (on H, x2c-TZVPall with a diffuse s). Each electronic state is the lowest found in ωB97X-D3(BJ), and the other methods start from it. Open shells are unrestricted, and so is a singlet where that was found to lower it. The main method is ωB97M-V, whose VV10 term is added after convergence, and B2GP-PLYP is a double hybrid. Each species has the spin that is lowest in ωB97M-V, unless all three other functionals put another lower. PBE0, and r²SCAN more so, tend to spread a hole or an extra electron too widely, which makes such ions too stable. An anion counts only if it holds its electron, in ωB97M-V and at its own structure, since the energy of one that doesn't depends on the basis.", "shared_terms": "Every method's value includes the same spin–orbit shift, from two-component X2C with Boettger's screening, in a split-valence basis, with 30% exact and 70% non-collinear Slater exchange, whose spin part is scaled where a transition metal's spin would otherwise change. In tests that scaling itself lowered a state by up to 0.14 eV (2% of an ionisation energy), and which states had it isn't recorded. The shift can also miss much of a degenerate level's lowering, which matters most in small radicals of heavy metals. Adiabatic values and thresholds are for 0 K, with the same unscaled zero-point energies. Vertical ones have none. An affinity is positive where the anion lies below the neutral.", "neutrals_whose_search_was_refined_in_PBE0-D3(BJ)_in_dft": ["Ta(OEt)4", "Ta(OEt)3", "OEt"]}, "checks_against_measurements": ["On 24 measured vertical ionisation energies of transition metals' compounds (d⁰ and d¹⁰ halides and oxides, metallocenes and two carbonyls), ωB97M-V is off by a mean of 0.22 eV (2.3%), which passes the limit of 5% that was set beforehand, as do its trends. It had no case like this one, so this counts as unchecked.", "On 23 measured adiabatic ionisation energies of transition metals' compounds (small oxides, carbonyls, Cp compounds and three monofluorides), ωB97M-V is off by a mean of 0.22 eV (2.9%), which passes the limit of 5% that was set beforehand, as do its trends. It had no case like this one, so this counts as unchecked.", "On 36 measured adiabatic electron affinities of transition metals' compounds (mostly oxides and carbonyls, with only two halides), ωB97M-V is off by a mean of 0.20 eV (9.8%), which passes the limit of 12% that was set beforehand, as do its trends. It had no case like this one, so this counts as unchecked.", "On 14 measured vertical detachment energies (two thirds of them of metal halides' closed-shell anions), ωB97M-V is off by a mean of 0.13 eV (2.7%), but that is too few to judge. It gave no value for 1 more. Its mean signed error is -2.0%, and its largest is 0.22 eV. Its differences between related molecules are 17% off, and 5 of the 5 that are clearly not zero have the right sign. The other methods' mean errors are PBE0-D3(BJ) 11.1% on 14, r²SCAN-D4 15.0% on 14, B2GP-PLYP-D3(BJ) 5.4% on 14, CCSD(T) 1.2% on 14.", "On 16 measured thresholds of dissociative ionisation (of halomethanes, three hydrides and three carbonyls), ωB97M-V is off by a mean of 0.25 eV (2.1%), which passes the limit of 3% that was set beforehand, as do its trends. It had no case like this one, so this counts as unchecked.", "Vertical affinities and the other thresholds have no check of their own."], "check_of_the_search": "120 of these molecules, of up to 25 atoms, were drawn at random and calculated again from other starts, with twice the search. Of 63 main-group ones, 59 kept their ionisation energies and adiabatic affinity within 0.05 eV (about 0.5% of an ionisation energy), and in 1 a value changed by over 0.2 eV or only one search found the ion. Of 57 with a transition metal, 54 kept their ionisation energies and adiabatic affinity within 0.05 eV (about 0.5% of an ionisation energy), and in none a value changed by over 0.2 eV or only one search found the ion.", "check_in_a_second_code": "Psi4 1.11 repeated ωB97M-V's single points for 56 small molecules drawn at random, from its own first guess and with no search for the electronic state. Of 99 adiabatic ionisation energies and affinities, 88 agree within 0.02 eV (about 0.2% of an ionisation energy, or 1% of an affinity), and 9 differ by over 0.1 eV. In 8 of those Psi4's total energies are the higher, as they would be if it stopped in a higher state. The median difference is 0.3 meV. ", "doubts": ["Some of these results are doubtful; see the notes after them."], "ionisation": {"vertical_ionisation_energy": {"eV": {"ωB97M-V": 6.24, "PBE0-D3(BJ)": 6.13, "r²SCAN-D4": 6.08, "B2GP-PLYP-D3(BJ)": 5.98}, "agreement": "They agree on its sign, and span 0.26 eV (4% of ωB97M-V's).", "of_which_eV": {"spin–orbit": 0.01}}, "adiabatic_ionisation_energy": {"eV": {"ωB97M-V": 4.31, "PBE0-D3(BJ)": 4.24, "r²SCAN-D4": 4.28, "B2GP-PLYP-D3(BJ)": 4.1}, "agreement": "They agree on its sign, and span 0.21 eV (5% of ωB97M-V's).", "of_which_eV": {"zero-point": 0.03, "spin–orbit": -0.05}}, "the_ion's_relaxation_from_the_neutral's_structure_in_ωB97M-V_eV": -1.9, "the_orbital_that_is_emptied_in_ωB97M-V": {"percent_on": {"Ta 5d": 60, "Ta 6s": 22, "O 2p": 13}, "rms_radius_Å": 1.6, "without_that_electron_it_is_a": "singlet"}}, "attachment": {"vertical_electron_affinity": {"eV": {"ωB97M-V": 0.12, "PBE0-D3(BJ)": 0.09, "r²SCAN-D4": 0.09, "B2GP-PLYP-D3(BJ)": 0.18}, "agreement": "They agree on its sign, and span 0.09 eV (75% of ωB97M-V's).", "of_which_eV": {"spin–orbit": 0.01}}, "adiabatic_electron_affinity": {"eV": {"ωB97M-V": 0.78, "PBE0-D3(BJ)": 0.57, "r²SCAN-D4": 0.58, "B2GP-PLYP-D3(BJ)": 0.71}, "agreement": "They agree on its sign, and span 0.21 eV (27% of ωB97M-V's).", "of_which_eV": {"zero-point": 0.07, "spin–orbit": -0.03}}, "anion's_vertical_detachment_energy": {"eV": {"ωB97M-V": 1.22, "PBE0-D3(BJ)": 1.01, "r²SCAN-D4": 0.96, "B2GP-PLYP-D3(BJ)": 1.1}, "agreement": "They agree on its sign, and span 0.26 eV (21% of ωB97M-V's).", "of_which_eV": {"spin–orbit": 0.02}}, "the_ion's_relaxation_from_the_neutral's_structure_in_ωB97M-V_eV": -0.63, "the_extra_electron's_orbital_in_the_relaxed_anion_in_ωB97M-V": {"percent_on": {"Ta 5d": 63, "Ta 6s": 33}, "rms_radius_Å": 1.8, "without_that_electron_it_is_a": "doublet"}}, "breaking": {"a_threshold_is": "The least energy that an electron has to bring, for two parts at rest in their lowest forms. An ion can appear later than that, since no barrier or rate of breaking is calculated, and attachment happens only at the molecule's resonances, which aren't calculated either. A negative threshold means that the step gives out energy. To break a bond into neutrals or an ion pair, an electron usually has to excite the molecule first, which can take several eV more than the energy given. Only the breaks that are listed were calculated, and another, such as one within a ligand or the loss of H2 or HX, may need less.", "breaks": [{"parts": [{"species": "Ta(OEt)3", "name": "triethoxotantalum", "spins": {"Ta(OEt)3": "singlet", "Ta(OEt)3⁺": "doublet", "Ta(OEt)3⁻": "doublet"}, "in_ωB97M-V_eV": {"adiabatic ionisation energy": 5.63, "adiabatic electron affinity": -0.42}}, {"species": "OEt", "name": "ethoxyl radical", "spins": {"OEt": "doublet", "OEt⁺": "singlet", "OEt⁻": "singlet"}, "in_ωB97M-V_eV": {"adiabatic ionisation energy, to OEt⁺ (rearranged)": 6.28, "adiabatic electron affinity": 1.55}, "notes": ["OEt⁺ has 1 stretched or broken C–H bond (1.89 Å) and 1 new O–H contact at a bonding distance (0.98 Å).", "In the search's def2-SVP, the lowest form with the neutral's bonds is a triplet 3.9 eV higher, which may not be a minimum."]}], "thresholds": [{"bond dissociation energy at 0 K": "Ta(OEt)4 → Ta(OEt)3 + OEt", "eV": {"ωB97M-V": 3.72, "PBE0-D3(BJ)": 3.75, "r²SCAN-D4": 3.9, "B2GP-PLYP-D3(BJ)": 3.83}, "agreement": "They agree on its sign, and span 0.18 eV (5% of ωB97M-V's).", "of_which_eV": {"zero-point": -0.17, "spin–orbit": -0.01}}, {"dissociative ionisation": "e⁻ + Ta(OEt)4 → Ta(OEt)3⁺ + OEt + 2 e⁻", "eV": {"ωB97M-V": 9.35, "PBE0-D3(BJ)": 9.18, "r²SCAN-D4": 9.22, "B2GP-PLYP-D3(BJ)": 9.32}, "agreement": "They agree on its sign, and span 0.17 eV (2% of ωB97M-V's).", "of_which_eV": {"zero-point": -0.14, "spin–orbit": 0.01}, "dissociation_energy_of_Ta(OEt)4⁺_into_these_in_ωB97M-V_eV": 5.03}, {"dissociative ionisation": "e⁻ + Ta(OEt)4 → Ta(OEt)3 + OEt⁺ (rearranged) + 2 e⁻", "eV": {"ωB97M-V": 10.0, "PBE0-D3(BJ)": 10.16, "r²SCAN-D4": 10.35, "B2GP-PLYP-D3(BJ)": 10.12}, "agreement": "They agree on its sign, and span 0.35 eV (3% of ωB97M-V's).", "of_which_eV": {"zero-point": -0.05, "spin–orbit": -0.01}, "dissociation_energy_of_Ta(OEt)4⁺_into_these_in_ωB97M-V_eV": 5.68}, {"dissociative attachment": "e⁻ + Ta(OEt)4 → Ta(OEt)3⁻ + OEt", "eV": {"ωB97M-V": 4.14, "PBE0-D3(BJ)": 4.11, "r²SCAN-D4": 4.18, "B2GP-PLYP-D3(BJ)": 4.37}, "agreement": "They agree on its sign, and span 0.26 eV (6% of ωB97M-V's).", "of_which_eV": {"zero-point": -0.24, "spin–orbit": 0.01}, "dissociation_energy_of_Ta(OEt)4⁻_into_these_in_ωB97M-V_eV": 4.92}, {"dissociative attachment": "e⁻ + Ta(OEt)4 → Ta(OEt)3 + OEt⁻", "eV": {"ωB97M-V": 2.17, "PBE0-D3(BJ)": 2.29, "r²SCAN-D4": 2.41, "B2GP-PLYP-D3(BJ)": 2.23}, "agreement": "They agree on its sign, and span 0.24 eV (11% of ωB97M-V's).", "of_which_eV": {"zero-point": -0.16, "spin–orbit": -0.01}, "dissociation_energy_of_Ta(OEt)4⁻_into_these_in_ωB97M-V_eV": 2.95}, {"ion pair": "e⁻ + Ta(OEt)4 → Ta(OEt)3⁺ + OEt⁻ + e⁻", "eV": {"ωB97M-V": 7.8, "PBE0-D3(BJ)": 7.72, "r²SCAN-D4": 7.73, "B2GP-PLYP-D3(BJ)": 7.71}, "agreement": "They agree on its sign, and span 0.09 eV (1% of ωB97M-V's).", "of_which_eV": {"zero-point": -0.14, "spin–orbit": 0.01}}]}], "notes": ["In ωB97M-V the lowest dissociative ionisation here is e⁻ + Ta(OEt)4 → Ta(OEt)3⁺ + OEt + 2 e⁻, at 9.35 eV. It's the lowest in the other methods too.", "In ωB97M-V the lowest dissociative attachment here is e⁻ + Ta(OEt)4 → Ta(OEt)3 + OEt⁻, at 2.17 eV. It's the lowest in the other methods too."]}, "structures": [{"species": "Ta(OEt)4", "spin": "doublet", "⟨S²⟩_in_ωB97M-V": 0.75, "in_ωB97X-D3(BJ)": {"parts": [{"part": "Ta", "count": 1, "Hirshfeld_charge_e": 0.7, "Hirshfeld_spin": 0.83}, {"part": "OEt", "count": 2, "distances_Å": {"Ta–O": 1.899}, "Hirshfeld_charge_e": -0.17, "Hirshfeld_spin": 0.04}, {"part": "OEt", "count": 2, "distances_Å": {"Ta–O": 1.915}, "Hirshfeld_charge_e": -0.19, "Hirshfeld_spin": 0.04}], "angles_degrees": {"O–Ta–O": [92, 94, 97, 144, 146]}, "zero_point_energy_eV": 7.686, "atoms_Å": "Ta 0.000 0.000 0.000; C 0.968 -0.584 3.632; C -0.408 -0.837 3.035; O -0.567 -0.175 1.804; H 1.128 0.495 3.787; H 1.760 -0.950 2.959; H 1.068 -1.096 4.603; H -1.197 -0.481 3.721; H -0.570 -1.922 2.890; C 1.604 -1.585 -3.623; C 1.372 -1.845 -2.143; O 0.456 -0.916 -1.619; H 2.018 -0.576 -3.777; H 2.312 -2.320 -4.041; H 0.657 -1.657 -4.179; H 2.328 -1.779 -1.588; H 0.979 -2.868 -1.993; C -1.288 2.365 -2.346; C -2.084 1.128 -1.953; O -1.667 0.603 -0.714; H -0.221 2.116 -2.471; H -1.654 2.778 -3.299; H -1.374 3.144 -1.572; H -1.971 0.347 -2.728; H -3.158 1.374 -1.879; C 3.202 1.405 -1.404; C 2.850 1.403 0.077; O 1.797 0.518 0.368; H 4.028 2.107 -1.604; H 2.335 1.709 -2.011; H 3.513 0.401 -1.732; H 2.568 2.421 0.402; H 3.727 1.104 0.678"}}, {"species": "Ta(OEt)4⁺", "spin": "singlet", "spins_relaxed": ["singlet", "triplet"], "starts_relaxed": {"by the learned potential": 42, "by DFT": 4}, "in_ωB97X-D3(BJ)": {"parts": [{"part": "Ta", "count": 1, "Hirshfeld_charge_e": 1.0}, {"part": "OEt", "count": 4, "distances_Å": {"Ta–O": 1.831}, "Hirshfeld_charge_e": 0.0}], "angles_degrees": {"O–Ta–O": [109, 110]}, "zero_point_energy_eV": 7.721, "atoms_Å": "Ta 0.000 0.000 0.000; C -1.555 -2.404 2.754; C -1.371 -0.902 2.815; O -0.759 -0.422 1.612; H -0.587 -2.916 2.639; H -2.212 -2.688 1.918; H -2.019 -2.756 3.688; H -0.718 -0.603 3.649; H -2.332 -0.376 2.920; C 0.620 -3.908 -0.406; C 0.865 -2.805 -1.415; O 0.509 -1.532 -0.865; H -0.442 -3.955 -0.121; H 0.900 -4.877 -0.845; H 1.228 -3.755 0.500; H 0.261 -2.943 -2.326; H 1.924 -2.746 -1.707; C -1.444 3.136 -1.932; C -2.053 1.753 -1.821; O -1.220 0.900 -1.028; H -0.454 3.094 -2.411; H -2.094 3.777 -2.546; H -1.343 3.603 -0.940; H -2.160 1.274 -2.806; H -3.041 1.779 -1.337; C 2.418 3.164 -0.438; C 2.584 1.940 0.440; O 1.470 1.054 0.282; H 3.280 3.834 -0.301; H 1.507 3.720 -0.171; H 2.368 2.883 -1.501; H 2.636 2.206 1.507; H 3.489 1.370 0.179"}}, {"species": "Ta(OEt)4⁻", "spin": "singlet", "spins_relaxed": ["singlet", "triplet"], "starts_relaxed": {"by the learned potential": 76, "by DFT": 6}, "in_ωB97X-D3(BJ)": {"parts": [{"part": "Ta", "count": 1, "Hirshfeld_charge_e": 0.32}, {"part": "OEt", "count": 2, "distances_Å": {"Ta–O": 1.968}, "Hirshfeld_charge_e": -0.33}, {"part": "OEt", "count": 2, "distances_Å": {"Ta–O": 1.945}, "Hirshfeld_charge_e": -0.33}], "angles_degrees": {"O–Ta–O": [88, 89, 96, 172]}, "zero_point_energy_eV": 7.621, "atoms_Å": "Ta 0.000 0.000 0.000; C 1.077 -1.492 3.676; C 1.523 -1.670 2.225; O 1.195 -0.562 1.459; H 1.554 -0.600 4.117; H -0.014 -1.347 3.715; H 1.344 -2.372 4.288; H 1.055 -2.588 1.816; H 2.622 -1.836 2.200; C 1.804 3.297 1.160; C 0.649 2.496 1.756; O -0.037 1.781 0.781; H 1.433 3.993 0.390; H 2.328 3.878 1.941; H 2.522 2.613 0.682; H 1.045 1.802 2.525; H -0.053 3.187 2.269; C -3.358 -0.863 -1.846; C -2.018 -0.336 -2.354; O -1.334 0.364 -1.368; H -3.987 -0.033 -1.484; H -3.190 -1.554 -1.004; H -3.902 -1.398 -2.645; H -1.403 -1.187 -2.709; H -2.191 0.330 -3.226; C 1.684 -2.815 -2.485; C 1.282 -2.713 -1.014; O 0.289 -1.763 -0.828; H 2.060 -1.841 -2.837; H 2.472 -3.576 -2.632; H 0.813 -3.087 -3.103; H 0.927 -3.706 -0.664; H 2.182 -2.469 -0.412"}}], "notes_on_the_results": {"doubts": ["In the reference determinant of B2GP-PLYP-D3(BJ), Ta(OEt)3⁻ is a mixture of spins (⟨S²⟩ is 1.01, against 0.75 for a pure doublet), which makes B2GP-PLYP-D3(BJ) less sure.", "OEt keeps 1 imaginary mode, of up to 64i cm⁻¹, which pushing the atoms that way didn't remove."]}, "run_times": ["ωB97X-D3(BJ) relaxations of a neutral species, with its vibrations, and its single points in four functionals and with spin–orbit coupling, and its ions at that structure, its Hartree–Fock orbitals and its dipole in small fields, in PySCF, 2 runs (25 to 33 atoms): 2,352 to 4,021 s each on 16 vCPUs (AMD EPYC, Intel Xeon).", "search over the ions' shapes, conformers and spins, with the learned potential OrbMol-v2, 3 runs (8 to 33 atoms): 68 to 581 s each on 4 vCPUs (AMD EPYC, Intel Xeon).", "ωB97X-D3(BJ) relaxations of a cation, with its vibrations, and its single points in four functionals and with spin–orbit coupling, in PySCF, 2 runs (25 to 33 atoms): 1,084 to 3,237 s each on 16 vCPUs (AMD EPYC, Intel Xeon).", "ωB97X-D3(BJ) relaxations of an anion, with its vibrations, and its single points in four functionals and with spin–orbit coupling, in PySCF, 2 runs (25 to 33 atoms): 3,111 to 4,561 s each on 16 vCPUs (AMD EPYC).", "ωB97X-D3(BJ) relaxations of a neutral species, with its vibrations, and its single points in four functionals and with spin–orbit coupling, and its ions at that structure, its Hartree–Fock orbitals and its dipole in small fields, in PySCF (8 atoms): 363 s on 4 vCPUs (AMD EPYC).", "ωB97X-D3(BJ) relaxations of a cation, with its vibrations, and its single points in four functionals and with spin–orbit coupling, in PySCF (8 atoms): 271 s on 4 vCPUs (AMD EPYC).", "ωB97X-D3(BJ) relaxations of an anion, with its vibrations, and its single points in four functionals and with spin–orbit coupling, in PySCF (8 atoms): 289 s on 4 vCPUs (AMD EPYC)."]}